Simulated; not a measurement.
{"formula": "CoRhPd4", "space_group": "C2/m", "property": "relaxed structure and formation energy", "method": {"name": "r²SCAN", "program": "dft", "known_error": "On magnetic metals in our tests, it missed measured formation enthalpies by 0.08 eV per atom and volumes by 2% on average. Its competing phases and elements may have used any of our builds. Put on one zero, their energies agreed within 0.13 meV per atom in nine of ten, but about one magnetic run in fifty ended in another state."}, "notes": ["A learned potential took the relaxation's first steps, and DFT finished it. No distortion of lower symmetry was looked for, except any that an order of spins or orbitals brings, so the crystal may be unstable against one.", "The hull is built from a list of measured and predicted phases of these elements, in the same method. Most of those were relaxed by a learned potential and then loosely by DFT, which in a few left the potential's cell as it was.", "In our tests the cohesive energies of 22 transition metals missed by 0.4 eV per atom on average, and a compound carries its elements' errors in proportion.", "The states at the Fermi level are averaged over about 0.1 eV.", "A label such as Pd1 counts that element's sites, in the structure's order.", "Our list of phases has no other structure of this formula, so none was compared.", "r²SCAN puts the magnetic metals Cr, Fe and Co too low in energy beside many of their compounds, so one that has been made can seem unstable, most of all where that element is among its competing phases. In our tests, the formation energies of CoSb, Co₂P, Zr₂Co, HfCo₂, FeGe, FeSi and Cr₃Si lay about 0.1 to 0.2 eV per atom above measured ones, but those of Pt's alloys with Cr or Fe (CrPt₃, FePt, FePt₃ and Fe₃Pt) lay about as far below.", "The calculation leaves out spin–orbit coupling, which is strong on Rh, and can change or remove the moments, and with them the order and any gap.", "r²SCAN can give a metal moments that are too large, or that the real one lacks, and can choose the wrong order."], "structure": {"cell": {"a": 14.115, "b": 2.726, "c": 10.118, "beta": 118.23}, "sites": [["Co", "4i", 0.2387, 0, 0.3857], ["Rh", "4i", 0.0697, 0, 0.874], ["Pd", "4i", 0.1024, 0, 0.623], ["Pd", "4i", 0.2643, 0, 0.1273], ["Pd", "4i", 0.4012, 0, 0.8699], ["Pd", "4i", 0.4254, 0, 0.6255]], "relaxed_in": "r²SCAN", "before_relaxation": {"source": "a calculated one from the Alexandria database", "space_group": "C2/m", "cell": {"a": 14.197, "b": 2.747, "c": 10.233, "beta": 118.25}, "sites": [["Co", "4i", 0.239, 0, 0.3879], ["Rh", "4i", 0.0695, 0, 0.8739], ["Pd", "4i", 0.1031, 0, 0.6236], ["Pd", "4i", 0.2638, 0, 0.1265], ["Pd", "4i", 0.4008, 0, 0.8691], ["Pd", "4i", 0.4254, 0, 0.6247]]}}, "values": {"formation_energy_eV_per_atom": 0.059, "energy_above_hull_meV_per_atom": 79, "cohesive_energy_eV_per_atom": 4.37, "band_gap_eV": 0.0, "states_at_fermi_level_per_eV_per_atom": 0.88, "unenhanced_sommerfeld_coefficient_mJ_per_K2_per_mol_of_atoms": 2.07, "density_g_per_cm3": 11.38, "volume_Å3_per_atom": 14.29, "magnetic_order": "ferromagnetic", "kind_of_order_is_decided_in_this_method": true, "net_moment_μB_per_formula_unit": 4.95, "dimensions_of_bonding": 3, "is_polar": false, "nearest_neighbours_Å": {"Co–Co": 2.57, "Co–Pd": 2.6, "Pd–Pd": 2.65, "Rh–Pd": 2.72}, "neighbours": {"Co": "4 Co (2 at 2.57 and 2 at 2.73 Å) and 8 Pd at 2.60 to 2.80 Å [anticuboctahedron]", "Rh": "10 Pd at 2.72 to 2.79 Å and 2 Rh at 2.73 Å [anticuboctahedron]", "Pd1": "2 Co at 2.66 Å, 9 Pd at 2.70 to 2.86 Å and 1 Rh at 2.79 Å [anticuboctahedron]", "Pd2": "8 Pd at 2.70 to 2.77 Å, 3 Rh (2 at 2.72 and 1 at 2.73 Å) and 1 Co at 2.80 Å [anticuboctahedron]", "Pd3": "6 Pd at 2.65 to 2.79 Å, 4 Rh (2 at 2.72 and 2 at 2.78 Å) and 2 Co at 2.76 Å [anticuboctahedron]", "Pd4": "3 Co (1 at 2.60 and 2 at 2.64 Å), 7 Pd at 2.65 to 2.86 Å and 2 Rh at 2.74 Å [anticuboctahedron]"}, "shortest_distances_of_other_pairs_Å": {"Co–Rh": 3.88}, "lowest_mixture_of_other_formulas": [{"formula": "CoPd8", "space_group": "I4/mmm", "share_of_atoms": 0.75, "formation_energy_eV_per_atom": -0.021, "structure_is_from": "OQMD"}, {"formula": "Co7Rh6", "space_group": "R-3m", "share_of_atoms": 0.155, "formation_energy_eV_per_atom": -0.029, "structure_is_from": "our own calculations"}, {"formula": "Rh", "share_of_atoms": 0.095}], "energy_above_that_mixture_meV_per_atom": 79}, "notes_on_the_results": {"notes": ["The formation energy is relative to ferromagnetic fcc Co (lower in r²SCAN than its usual form), fcc Rh and fcc Pd (ferromagnetic in r²SCAN, unlike the real metal; the moments lower that metal by about 10 meV per Pd atom)."]}, "run_times": {"relaxation_and_ground_state": ["The learned potential PET-OMat, first guess at the structure, which DFT may not use (12 atoms): 13 s on 4 vCPUs (AMD EPYC).", "r²SCAN single point, 2 runs (12 atoms): 15 s (60 k-points, spin-polarised) and 27 s (225 k-points, light settings) on 4 vCPUs.", "r²SCAN single point, 25 runs (spin-polarised): from 6 s (12 atoms, 225 k-points, light settings) to 2.3 min (24 atoms, 120 k-points, light settings) on 16 vCPUs, summing to 18 min.", "r²SCAN relaxation, 4 runs (spin-polarised): from 39 s (24 atoms, 150 k-points, 6 steps) to 2.8 min (24 atoms, 140 k-points, 6 steps) on 16 vCPUs, summing to 5.4 min.", "r²SCAN single point, with its SCF unconverged, 3 runs (24 atoms, 120 k-points, spin-polarised, light settings): 4.4 to 5.8 min each on 16 vCPUs (Intel Xeon), summing to 15 min.", "r²SCAN single point, 3 runs (24 atoms, 120 k-points, spin-polarised, light settings): 5.4 to 8.0 min each on 32 vCPUs (Intel Xeon), summing to 20 min.", "r²SCAN single point, 4 runs (spin-polarised, light settings): from 2.3 min (24 atoms, 120 k-points) to 6.1 min (12 atoms, 225 k-points) on 16 vCPUs (Intel Xeon), summing to 14 min.", "r²SCAN single point with band energies, 2 runs (12 atoms, 500 k-points, bands at 179 k-points, spin-polarised): 25 to 65 s each on 16 vCPUs.", "Together these used 25 vCPU-hours."]}}